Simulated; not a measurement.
{"formula": "PdAg2Au6", "space_group": "C2/m", "property": "electric field gradients and quadrupole couplings", "method": {"name": "r²SCAN", "program": "dft", "known_error": "These runs use's own PAW data, which differ from the ground state's."}, "notes": ["The gradients are for atoms at rest. Vzz is the tensor's principal value of largest size. A coupling is the size of eQVzz/h, for the isotope's tabulated quadrupole moment Q (Stone, IAEA, INDC(NDS)-0833, 2021). A site's number counts its element's sites in the structure's order.", "Spin–orbit coupling is left out, which can move the gradients at and beside Au. In our tests it moved some heavy elements' by next to nothing, and Bi's in Bi₂Se₃ by over half.", "The remaining notes are on the crystal's structure and ground state.", "The crystal's structure is within 0.1 Å of space group Immm."], "caution": "Some of these results are doubtful; see the notes after them.", "structure": {"cell": {"a": 9.642, "b": 7.882, "c": 4.81, "beta": 119.29}, "sites": [["Pd", "2a", 0, 0, 0], ["Ag", "4i", 0.3322, 0, 0.3326], ["Au", "4h", 0, 0.1797, 0.5], ["Au", "8j", 0.1649, 0.3149, 0.1647]], "relaxed_in": "r²SCAN", "starting_structure": "a calculated one from the Alexandria database"}, "values": {"sites": {"Pd": {"Vzz_1e21_V_per_m2": null}, "Ag": {"Vzz_1e21_V_per_m2": -2.55, "asymmetry": 0.69}, "Au1": {"Vzz_1e21_V_per_m2": -3.45, "asymmetry": 0.84, "Vzz_axis": "along c", "isotope": "197Au", "quadrupole_coupling_size_MHz": 45.6, "highest_NQR_line_MHz": 25.4}, "Au2": {"Vzz_1e21_V_per_m2": -4.9, "asymmetry": 0.37, "Vzz_axis": "at 21° to its shortest bond (to Au)", "isotope": "197Au", "quadrupole_coupling_size_MHz": 64.9, "highest_NQR_line_MHz": 33.2}}}, "ground_state": {"method": "r²SCAN", "program": "dft", "energy_above_hull_meV_per_atom": 68, "magnetic_order": "none"}, "notes_on_the_results": {"notes": ["In 10²¹ V/m², Vzz comes out as +0.57 (asymmetry 0.89) at Pd. That isn't given as a value, since it changes much with the k-points.", "At Au1, a coarser mesh of k-points changes the gradient by 13%.", "At Au2, a coarser mesh of k-points changes the gradient by 9%.", "By Löwdin's projections in the DFT code, Au1's d orbitals hold 9.77 electrons, and dxy + dx²−y² − (dxz + dyz)/2 − dz² is +0.01, with z along the axis of Vzz; Au2's d orbitals hold 9.78 electrons, and dxy + dx²−y² − (dxz + dyz)/2 − dz² is +0.01, with z along the axis of Vzz. These counts move charge from anions to cations, so they compare only between sites with like neighbours, and to about 0.03 electron. A positive imbalance makes Vzz more positive, but uneven p orbitals, which aren't counted, often outweigh it.", "The gradient at Au1 and Au2 is less sure than the known error says. Those of linear gold(I) were 11 to 38% too small, and those of square-planar gold(III) up to 1.9 mm/s off, most of all where the measured one is near zero.", "At Ag, a coarser mesh of k-points may change the gradient by up to a quarter, or by 0.04 × 10²¹ V/m² where it is small.", "Where the asymmetry is near 1, Vzz's sign and axis say little."]}, "run_times": {"this_property": ["r²SCAN single point with electric field gradients (9 atoms, 2,592 k-points): 61 s on 16 vCPUs (Intel Xeon).", "r²SCAN single point with electric field gradients on a coarser k-mesh as a check (9 atoms, 1,215 k-points): 72 s on 16 vCPUs (Intel Xeon).", "r²SCAN single point (9 atoms, 600 k-points): 22 s on 16 vCPUs (AMD EPYC).", "Together these used 41 vCPU-minutes."]}}